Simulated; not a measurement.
{"formula": "CaYAgSe3", "space_group": "P2_1/m", "property": "band gap", "method": {"name": "HSE06, without phonons or spin–orbit coupling, but for the values that name the coupling", "program": "dft", "known_error": "In our tests on 80 compounds of Cu or Ag, HSE06 missed the measured gap by 0.35 eV on average, and was usually too narrow."}, "notes": ["Coordinates of k are in the reciprocal axes of the conventional cell."], "values": {"band_gap_eV": 1.55, "gap_type": "indirect", "valence_top_at": "Γ", "conduction_bottom_at": "zone-boundary point k = (0, 0, 0.5)", "least_direct_gap_eV": 1.59, "least_direct_gap_at": "zone-boundary point k = (0, 0, 0.5)", "band_gap_with_spin_orbit_eV": 1.52}, "structure": {"cell": {"a": 8.115, "b": 4.059, "c": 9.175, "beta": 103.33}, "sites": [["Ag", "2e", 0.0929, 0.25, 0.0829], ["Ca", "2e", 0.1997, 0.25, 0.7479], ["Y", "2e", 0.6772, 0.25, 0.6696], ["Se", "2e", 0.0844, 0.25, 0.3666], ["Se", "2e", 0.5744, 0.25, 0.3464], ["Se", "2e", 0.7276, 0.25, 0.9904]], "relaxed_in": "r²SCAN+rVV10", "starting_structure": "a calculated one from the Alexandria database"}, "ground_state": {"method": "r²SCAN+rVV10", "program": "dft", "energy_above_hull_meV_per_atom": 36, "band_gap_eV": 1.07, "magnetic_order": "none"}, "notes_on_the_results": {"notes": ["The gap with spin–orbit coupling is HSE06's, less the 0.03 eV that the coupling takes from the gap in r²SCAN on this structure."]}, "run_times": {"this_property": ["HSE06 single point with band energies (12 atoms, 48 k-points, bands at 2 k-points): 39 s on 16 vCPUs (AMD EPYC).", "r²SCAN single point, 2 runs (12 atoms): 13 s (36 k-points) and 27 s (144 k-points) on 4 vCPUs (AMD EPYC).", "r²SCAN single point with band energies (12 atoms, 36 k-points, bands at 93 k-points): 13 s on 16 vCPUs (AMD EPYC).", "r²SCAN single point with band energies (12 atoms, 36 k-points, bands at 22 k-points): 15 s on 4 vCPUs (AMD EPYC).", "r²SCAN+SOC single point with band energies (12 atoms, 36 k-points, with a search for the band edges over many further k-points): 22 s on 16 vCPUs (AMD EPYC).", "Together these used 23 vCPU-minutes.", "Of these, the runs added for a study of the band edges with spin–orbit coupling (methods run: r²SCAN, r²SCAN+SOC) used 13 vCPU-minutes.", "A calculation may also rest on runs that weren't added for it."]}}